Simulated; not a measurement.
{"formula": "NaPb2IrO6", "space_group": "R3", "property": "relaxed structure and formation energy", "method": {"name": "r²SCAN", "program": "The DFT code, and the DFT code for spin–orbit coupling, in r²SCAN's locally collinear form", "known_error": "On oxides and halides in our tests, it missed measured formation enthalpies by 0.07 eV per atom and volumes by 1% on average. Its competing phases and elements may have used any of our builds. Put on one zero, their energies agreed within 0.13 meV per atom in nine of ten, but about one magnetic run in fifty ended in another state."}, "notes": ["A learned potential took the relaxation's first steps, and DFT finished it. No distortion of lower symmetry was looked for, except any that an order of spins or orbitals brings, so the crystal may be unstable against one.", "The values with spin–orbit coupling rest on a further run, with no atom moved and the spins started along c. All the others leave it out. In our tests on four compounds of Pb, formation energies lay 0.12 eV per atom below measured enthalpies on average without the coupling, and 0.03 below with it.", "The hull is built from a list of measured and predicted phases of these elements, in the same method. Most of those were relaxed by a learned potential and then loosely by DFT, which in a few left the potential's cell as it was.", "In our tests the cohesive energies of 22 transition metals missed by 0.4 eV per atom on average, and a compound carries its elements' errors in proportion.", "Without spin–orbit coupling, which lowers free atoms of Tl, Pb, Bi and Po, the cohesive energy is too high.", "A label such as Pb1 counts that element's sites, in the structure's order.", "The formation energy is relative to bcc Na, fcc Pb, fcc Ir and O₂ molecules.", "Without a U, r²SCAN can turn an insulating oxide or halide with moments into a metal.", "The magnetic orders were compared without spin–orbit coupling, which is strong on Ir, and can change which is lowest.", "r²SCAN can give a metal moments that are too large, or that the real one lacks, and can choose the wrong order."], "caution": "Some of these results are doubtful; see the notes after them.", "values": {"formation_energy_eV_per_atom": -1.161, "energy_above_hull_meV_per_atom": 38, "cohesive_energy_eV_per_atom": 4.25, "band_gap_eV": 0.0, "states_at_fermi_level_per_eV_per_atom": 0.23, "unenhanced_sommerfeld_coefficient_mJ_per_K2_per_mol_of_atoms": 0.54, "density_g_per_cm3": 8.76, "volume_Å3_per_atom": 13.75, "magnetic_order": "antiferromagnetic", "kind_of_order_is_decided_in_this_method": true, "net_moment_μB_per_formula_unit": 0.0, "formation_energy_with_spin_orbit_eV_per_atom": -1.112, "band_gap_with_spin_orbit_eV": 0.0, "states_at_fermi_level_with_spin_orbit_per_eV_per_atom": 0.36, "dimensions_of_bonding": 3, "is_polar": true, "nearest_neighbours_Å": {"Ir–O": 1.94, "Na–O": 2.27, "Pb–O": 2.29}, "neighbours": {"Na": "6 O (3 at 2.27 and 3 at 2.46 Å) [NaO₆ octahedron, angles 80 to 100°]", "Pb1": "6 O (3 at 2.29 and 3 at 2.38 Å)", "Pb2": "6 O (3 at 2.39 and 3 at 2.53 Å)", "Ir": "6 O at 1.94 Å [IrO₆ octahedron, angles 86 to 94°]", "O1": "1 Ir at 1.94 Å, 1 Na at 2.27 Å and 2 Pb at 2.29 and 2.53 Å", "O2": "1 Ir at 1.94 Å, 2 Pb at 2.38 and 2.39 Å and 1 Na at 2.46 Å"}, "shortest_distances_of_other_pairs_Å": {"Na–Pb": 3.18, "Pb–Ir": 3.2, "Pb–Pb": 3.96, "Na–Ir": 3.97}, "lowest_mixture_of_other_formulas": [{"formula": "Pb2Ir2O7", "space_group": "Fd-3m", "share_of_atoms": 0.55, "formation_energy_eV_per_atom": -1.102, "structure_is_from": "the Materials Project"}, {"formula": "Na2PbO3", "space_group": "C2/c", "share_of_atoms": 0.3, "formation_energy_eV_per_atom": -1.494, "structure_is_from": "the Materials Project"}, {"formula": "PbO2", "space_group": "P4_2/mnm", "share_of_atoms": 0.15, "formation_energy_eV_per_atom": -0.964, "structure_is_from": "the Materials Project"}], "energy_above_that_mixture_meV_per_atom": 38}, "structure": {"cell": {"a": 5.673, "c": 14.799}, "sites": [["Na", "3a", 0, 0, 0], ["Pb", "3a", 0, 0, 0.2151], ["Pb", "3a", 0, 0, 0.7314], ["Ir", "3a", 0, 0, 0.5153], ["O", "9b", 0.0228, 0.7412, 0.5957], ["O", "9b", 0.0783, 0.3528, 0.1118]], "relaxed_in": "r²SCAN", "before_relaxation": {"source": "a calculated one from the Alexandria database", "space_group": "R3", "cell": {"a": 5.752, "c": 15.07}, "sites": [["Na", "3a", 0, 0, 0], ["Pb", "3a", 0, 0, 0.2159], ["Pb", "3a", 0, 0, 0.7313], ["Ir", "3a", 0, 0, 0.5176], ["O", "9b", 0.0201, 0.7413, 0.5978], ["O", "9b", 0.0729, 0.3558, 0.1141]]}}, "notes_on_the_results": {"notes": ["The states at the Fermi level are averaged over about 0.1 eV. Its bands overlap so little that this average may be what gives it most of them, so they and the Sommerfeld coefficient are only rough.", "Through its 6 O, Na shares a face with 1 Pb, edges with 3 Pb, and corners with 3 Pb and 6 Ir. Through its 6 O, Pb1 shares a face with 1 Na, edges with 3 Ir, and corners with 3 Na and 6 Pb (Pb–O–Pb 112 to 124°). Through its 6 O, Pb2 shares a face with 1 Ir, edges with 3 Na, and corners with 6 Pb (Pb–O–Pb 112 to 124°) and 3 Ir. Through its 6 O, Ir shares a face with 1 Pb, edges with 3 Pb, and corners with 6 Na and 3 Pb.", "Another structure of this formula, one built by analogy with a form of NaSr₂IrO₆, in space group P2_1/c, lies 14 meV per atom below the crystal. That structure has a formation energy of −1.174 eV per atom and 13.3 Å³ per atom, and is listed with 20 atoms in its primitive cell. On its own mesh of k-points, that structure's gap is zero in r²SCAN (a full calculation may find another magnetic order, and a gap that differs by about 1 eV).", "It has no gap, as the valence and conduction bands overlap, by at least 0.14 eV.", "With spin–orbit coupling it has no gap, as the valence and conduction bands overlap by at least 0.42 eV. Without it there is none, as they overlap by at least 0.14 eV. The two overlaps come from different k-points, so a change in them needn't all be the coupling's.", "Spin–orbit coupling takes its largest spin moment from 0.61 to 0.37 μB.", "The run with the coupling was started afresh, and also from larger moments. The starts ended within 0.1 meV per atom of each other, and the first is given.", "With spin–orbit coupling, Ir's spin density can point many ways within each atom, and r²SCAN has no unique form for that. The run with it takes the locally collinear form, which follows the spin's direction at each point. The gap and Ir's spin can depend strongly on that choice, and on the code. The projected form, which is the DFT code's default and takes only the spin along one axis, tends to give narrower gaps, and the multicollinear form wider ones. None is known to be the most accurate. We haven't tested this form's energies or densities of states against another code."]}, "run_times": {"relaxation_and_ground_state": ["The learned potential PET-MAD, first guess at the structure, which DFT may not use (10 atoms): 14 s on 4 vCPUs (Intel Xeon).", "r²SCAN single point, 11 runs: from 8 s (10 atoms, 5×5×5 k-mesh, light settings) to 28 s (10 atoms, 98 k-points, spin-polarised, light settings) on 4 vCPUs (Intel Xeon), summing to 2.8 min.", "r²SCAN single point, 11 runs (spin-polarised): from 8 s (20 atoms, 49 k-points, light settings) to 52 s (40 atoms, 64 k-points, light settings) on 16 vCPUs, summing to 3.7 min.", "r²SCAN relaxation, 5 runs (spin-polarised): from 26 s (10 atoms, 7×7×7 k-mesh, 6 steps) to 2.2 min (20 atoms, 168 k-points, 7 steps) on 16 vCPUs (Intel Xeon), summing to 7.1 min.", "r²SCAN single point with band energies, 2 runs (20 atoms, 392 k-points, spin-polarised): 28 s (bands at 10 k-points) and 85 s (bands at 148 k-points) on 16 vCPUs (Intel Xeon).", "r²SCAN single point with band energies (20 atoms, 75 k-points, bands at 10 k-points, with the density of states on a finer mesh, spin-polarised): 2.1 min on 16 vCPUs (Intel Xeon).", "r²SCAN+SOC single point with band energies, 2 runs (20 atoms, 75 k-points, bands at 10 k-points, with a search for the band edges over many further k-points, with the density of states on a finer mesh): 2.2 to 8.3 min each on 16 vCPUs (Intel Xeon).", "Together these used 6.9 vCPU-hours."]}}